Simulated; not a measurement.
{"formula": "Ca7Tl3N2", "space_group": "Cmmm", "property": "orbital make-up of the electronic states", "method": {"name": "r²SCAN, with Löwdin's projections of the states", "program": "our DFT code", "known_error": "In our tests on 61 crystals, our DFT code and VASP agreed within 0.05 eV on a centre and 1 point on a share nine times in ten, but another choice of orbitals often changes a share by 10 to 60% of itself, and typically moves a centre by 0.1 eV, or by 0.3 for an early metal's d and 0.7 for a metal's p."}, "notes": ["Our DFT code projects the states on free atoms' orbitals, made orthogonal by Löwdin's method, and our own script averages over energy, so counts and shares are approximate.", "A shell's centre is the mean energy of the middle 80% of its filled states, over all its element's atoms, and its marks are the means around their 10% and 90% points. Its count includes its share of the bonds, so a formally empty shell has one too.", "What a shell has below the lowest energy that is counted, as in the 2s bands of N, O and F, is left out, so its count can be short.", "Energies are from the Fermi level, and states are counted down to −12 eV, or −17 for Tl 6s. A shell may have gaps between its marks, so its centre is a mean and needn't be a level. Weight in a distant band can pull a mark far out, and the centre too.", "Densities of states are of both spins, and are converged to about 5%, except beside narrow peaks and in dips. Those at the Fermi level are averaged over about 0.1 eV, so beside a steep edge they take in its tail.", "The rest of the states lies in shells that aren't named, such as most elements' outer s, or in no orbital, as between the atoms. Most metals' empty p shells aren't projected on, so their neighbours' counts and shares take in part of that weight.", "The empty d shell of Ca is projected on for the shares, and not for the counts.", "The d shell of Ca is wide enough to take in part of the neighbours' states, so its weight at the Fermi level can be too high.", "These states are calculated without spin–orbit coupling, which would split Tl 6p."], "structure": {"cell": {"a": 4.92, "b": 24.784, "c": 4.82}, "sites": [["Ca", "2a", 0, 0, 0], ["Ca", "4i", 0, 0.1965, 0], ["Ca", "4i", 0, 0.3998, 0], ["Ca", "4j", 0, 0.0987, 0.5], ["Tl", "2c", 0.5, 0, 0.5], ["Tl", "4j", 0, 0.2936, 0.5], ["N", "4i", 0, 0.1028, 0]], "relaxed_in": "r²SCAN", "starting_structure": "a measured one from the Crystallography Open Database"}, "values": {"filled_shells": {"Tl 6s": {"electrons_per_atom": 1.6, "centre_eV": -6.37, "lower_mark_eV": -7.5, "upper_mark_eV": -4.2}, "Tl 6p": {"electrons_per_atom": 3.0, "centre_eV": -1.01, "lower_mark_eV": -3.3, "upper_mark_eV": -0.2}, "N 2p": {"electrons_per_atom": 4.9, "centre_eV": -1.94, "lower_mark_eV": -2.7, "upper_mark_eV": -1.1}}, "states_at_the_fermi_level_per_eV_per_atom": 0.42, "mean_states_per_eV_per_atom_in_ranges_from_the_fermi_level": {"−1.5 to 0 eV": 0.65, "−0.3 to 0 eV": 0.6, "0 to 0.3 eV": 0.4, "0 to 1.5 eV": 0.26}, "shares_at_the_fermi_level_percent": {"Tl 6p": 54, "Ca 3d": 37, "N 2p": 3, "Tl 6s": 1, "the rest": 5}, "states_at_the_fermi_level_per_eV_per_atom_of_its_element": {"Ca 3d": 0.26, "Tl 6s": 0.018, "Tl 6p": 0.91, "N 2p": 0.082}}, "ground_state": {"method": "r²SCAN", "program": "our DFT code", "energy_above_hull_meV_per_atom": 7, "magnetic_order": "none"}, "notes_on_the_results": {"notes": ["Within 1.5 eV of the Fermi level the density of states, per eV and atom and averaged over about 0.1 eV, is highest (0.77) at −1.40 eV. It stays above half of that from −2.88 to +0.23 eV, which reaches beyond those 1.5 eV. Within 1.5 eV of the Fermi level it is lowest (0.082) at +0.90 eV."]}, "run_times": {"this_property": ["Our DFT code, r²SCAN single point with density of states, 2 runs (12 atoms, 8×8×8 k-mesh, 14×14×14 k-mesh for the density of states): 59 to 68 s each on 16 vCPUs (AMD EPYC).", "Of these, the runs added for the analysis of the shells (methods run: r²SCAN) used 16 vCPU-minutes.", "Of these, the runs added for the analysis of the Fermi level (methods run: r²SCAN) used 18 vCPU-minutes.", "A calculation may also rest on runs that weren't added for it."]}}